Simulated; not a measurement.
{"formula": "Rb2HgZn2Se4", "space_group": "C2/m", "property": "refractive index and optical absorption", "method": {"name": "r²SCAN+rVV10 by independent particles, moved to HSE06's gap, without excitons, local fields, phonons or spin–orbit coupling", "program": "dft", "known_error": "In our tests on 54 crystals with direct gaps over 1.2 eV, it missed the refractive index measured below the gap by 3% on average, while Abbe numbers were about a quarter too high, and absorption near the edge was often only half the measured."}, "notes": ["If p, d or f levels of Hg form a band edge, spin–orbit coupling mixes them, which can brighten a weak or forbidden transition, though not one that parity forbids, and can shrink the spread between polarisations.", "The onsets share the error of HSE06's gap. In our tests on 150 semiconductors to which it gave 1 to 4 eV, HSE06 missed the measured gap by 0.3 eV on average, and was up to about 1 eV too narrow in ionic ones.", "The remaining notes are on the crystal's structure and ground state.", "Without spin–orbit coupling, a narrow gap in r²SCAN+rVV10 of a compound of Sb, Te, Hg or Tl can be too wide as well as too narrow."], "caution": "Some of these results are doubtful; see the notes after them.", "values": {"refractive_index_at_long_wavelengths": 2.39, "electronic_permittivity": 5.73, "refractive_index_at_589_nm": 2.6, "refractive_index_at_589_nm_by_polarisation": {"at 48° from a": 2.44, "at 29° from c": 2.65, "along b": 2.7}, "birefringence_at_long_wavelengths": 0.195, "birefringence_at_589_nm": 0.265, "abbe_number": null, "onset_of_direct_absorption_at_1_per_μm_eV": 2.43, "onset_above_band_gap_eV": 0.89, "onset_of_direct_absorption_at_10_per_μm_eV": 3.25, "direct_absorption_at_589_nm_per_μm": 0.27, "efficiency_of_an_ideal_solar_cell_0.5_μm_thick_by_direct_absorption_percent": 11.0}, "structure": {"cell": {"a": 16.622, "b": 4.037, "c": 7.725, "beta": 108.99}, "sites": [["Rb", "4i", 0.1246, 0, 0.529], ["Hg", "2a", 0, 0, 0], ["Zn", "4i", 0.3253, 0, 0.0126], ["Se", "4i", 0.2169, 0, 0.1843], ["Se", "4i", 0.4712, 0, 0.2185]], "relaxed_in": "r²SCAN+rVV10", "starting_structure": "a calculated one from the Alexandria database"}, "ground_state": {"method": "r²SCAN+rVV10", "program": "dft", "energy_above_hull_meV_per_atom": 39, "magnetic_order": "none"}, "notes_on_the_results": {"notes": ["Every transition is moved up by 0.40 eV, which makes the least direct gap 1.54 eV, as in HSE06. That is also its band gap.", "The transition across r²SCAN+rVV10's least direct gap, at Γ, is forbidden or nearly so: its Kane energy 2|p|²/m is under 0.01 eV. The first transition at that point whose mean Kane energy is 1 eV or more lies 0.82 eV higher.", "Direct absorption that is under 1 per μm, but can still matter in a thick piece, begins at the least direct gap of 1.54 eV.", "Some polarisation reaches 1 per μm at 2.38 eV, and at 2.57 eV all of them do, a spread of 0.19 eV. The first polarisation lies along b and the last at 42° from a, 90° apart.", "Up to 9 eV, the mean ε₂, smoothed by 0.1 eV, has a peak of 9.2 at 5.0 eV.", "Light of 589 nm lies above the direct gap, so the index there is the real part of a complex one, which we haven't tested and which can change fast with the wavelength. The mean index rises by 0.2382 from 656 to 486 nm, for an Abbe number of 6.7, which doesn't count, since the crystal absorbs at or near those wavelengths.", "Sunlight (AM1.5G) offers 27.6 mA/cm² above the band gap of 1.54 eV, of which a film 500 nm thick on a mirror, with no reflection at its front, absorbs 9.8. With only the radiative loss of a perfect absorber with that gap, a film's efficiency would be 11.0%."]}, "run_times": {"this_property": ["HSE06 single point with band energies (9 atoms, 80 k-points, bands at 3 k-points): 36 s on 16 vCPUs (Intel Xeon).", "r²SCAN+rVV10 single point with independent-particle optics (9 atoms, 80 k-points, 108 bands, k·p interpolation between the k-points): 45 s on 4 vCPUs (AMD EPYC).", "r²SCAN+rVV10 single point with independent-particle optics (9 atoms, 80 k-points, 1 k-point for the optics, 15 empty bands): 24 s on 4 vCPUs (AMD EPYC).", "Together these used 14 vCPU-minutes."]}}